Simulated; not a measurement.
{"formula": "Bi2PuO6", "space_group": "Immm", "property": "relaxed structure and formation energy", "method": {"name": "r²SCAN", "program": "dft", "known_error": "On compounds of Pa to Cm in our tests, with or without rVV10, it missed over 50 measured formation enthalpies by 0.07 to 0.08 eV per atom and 147 volumes by 2.2% on average."}, "notes": ["The values with spin–orbit coupling rest on a further run, with no atom moved and the spins started along c. All the others leave it out. With Pa to Cm we haven't tested the coupling's effect on the formation energy against measurement, and it can differ much between functionals and between programs.", "The hull is built from a list of measured and predicted phases of these elements, in the same method. Most of those were relaxed by a learned potential and then loosely by DFT, which in a few left the potential's cell as it was.", "In our tests the cohesive energies of Th to Cm missed by up to 1 eV per atom.", "Without spin–orbit coupling, which lowers free atoms of Tl, Pb, Bi and Po, the cohesive energy is too high.", "The density takes Pu's mass number as 244.", "The states at the Fermi level are averaged over about 0.1 eV.", "A label such as O1 counts that element's sites, in the structure's order.", "A partly filled 5f shell has several states in r²SCAN, and a calculation can end in one that is up to 0.1 eV per atom above the lowest, with another gap and another ranking of the magnetic orders.", "The moments on plutonium are the spins alone, without the orbital moment, which opposes the spin and is usually as large or larger. The real moments on plutonium, and their order, may be quite different, or they may vanish.", "Plutonium has no stable isotope, so this crystal is radioactive.", "r²SCAN can give a metal moments that are too large, or that the real one lacks, and can choose the wrong order."], "values": {"formation_energy_eV_per_atom": -1.875, "energy_above_hull_meV_per_atom": 63, "cohesive_energy_eV_per_atom": 4.64, "band_gap_eV": 0.0, "states_at_fermi_level_per_eV_per_atom": 0.22, "unenhanced_sommerfeld_coefficient_mJ_per_K2_per_mol_of_atoms": 0.53, "density_g_per_cm3": 10.47, "volume_Å3_per_atom": 13.35, "magnetic_order": "ferromagnetic", "kind_of_order_is_decided_in_this_method": true, "net_moment_μB_per_formula_unit": 2.22, "formation_energy_with_spin_orbit_eV_per_atom": -1.789, "band_gap_with_spin_orbit_eV": 0.0, "states_at_fermi_level_with_spin_orbit_per_eV_per_atom": 0.23, "dimensions_of_bonding": 3, "is_polar": false, "nearest_neighbours_Å": {"Pu–O": 2.21, "Bi–O": 2.36}, "neighbours": {"Bi": "8 O (2 at 2.36, 4 at 2.40 and 2 at 2.42 Å) [BiO₈ cube]", "Pu": "8 O (4 at 2.21 and 4 at 2.32 Å) [PuO₈ cube]", "O1": "2 Pu at 2.32 Å and 2 Bi at 2.36 Å", "O2": "1 Pu at 2.21 Å and 3 Bi (2 at 2.40 and 1 at 2.42 Å)"}, "shortest_distances_of_other_pairs_Å": {"Bi–Bi": 3.72, "Bi–Pu": 3.81, "Pu–Pu": 3.89}, "lowest_mixture_of_other_formulas": [{"formula": "BiO2", "space_group": "C2/c", "share_of_atoms": 0.667, "formation_energy_eV_per_atom": -1.1, "structure_is_from": "the Materials Project"}, {"formula": "PuO2", "space_group": "Fm-3m", "share_of_atoms": 0.333, "formation_energy_eV_per_atom": -3.581, "structure_is_from": "the Materials Project"}], "energy_above_that_mixture_meV_per_atom": 52}, "structure": {"cell": {"a": 3.894, "b": 5.44, "c": 11.347}, "sites": [["Bi", "4i", 0, 0, 0.336], ["Pu", "2a", 0, 0, 0], ["O", "4h", 0, 0.2672, 0.5], ["O", "8l", 0, 0.242, 0.1565]], "relaxed_in": "r²SCAN", "before_relaxation": {"source": "a calculated one from the Open Quantum Materials Database", "space_group": "Immm", "cell": {"a": 3.885, "b": 5.422, "c": 11.486}, "sites": [["Bi", "4i", 0, 0, 0.3333], ["Pu", "2a", 0, 0, 0], ["O", "4h", 0, 0.2554, 0.5], ["O", "8l", 0, 0.2496, 0.1663]]}}, "notes_on_the_results": {"notes": ["DFT reaches this structure both by itself and after a learned potential has taken the relaxation's first steps. No distortion of lower symmetry was looked for, except any that an order of spins or orbitals brings, so the crystal may be unstable against one.", "Through its 8 O, Bi shares edges with 7 Bi and 5 Pu. Through its 8 O, Pu shares edges with 10 Bi and 2 Pu.", "The formation energy is relative to rhombohedral Bi, distorted δ-Pu (not its usual form, antiferromagnetic in r²SCAN, unlike the real metal) and O₂ molecules.", "The crystal lies 63 meV per atom above another structure of this formula, one built by analogy with a form of Bi₂MoO₆, in space group Pca2_1. That structure has a formation energy of −1.937 eV per atom and 15.0 Å³ per atom, and is listed with 36 atoms in its primitive cell. On its own mesh of k-points, that structure's gap is 1.0 eV in r²SCAN (a full calculation may find another magnetic order, and a gap that differs by about 1 eV).", "Its electrons could fill whole bands, but these overlap the next by at least 1.17 eV. r²SCAN puts the filled 5f levels of plutonium too high and the empty ones too low, which can close a gap, and then makes its magnetic order unreliable. Such salts are usually insulators, so the real crystal may well have a gap."]}, "run_times": {"relaxation_and_ground_state": ["The learned potential PET-OMat, first guess at the structure, which DFT may not use (9 atoms): 16 s on 4 vCPUs (AMD EPYC).", "r²SCAN single point, 10 runs: from 11 s (9 atoms, 240 k-points, light settings) to 2.9 min (18 atoms, 378 k-points, spin-polarised) on 4 vCPUs, summing to 11 min.", "r²SCAN single point, 7 runs (spin-polarised): from 11 s (9 atoms, 72 k-points) to 2.2 min (18 atoms, 144 k-points, light settings) on 16 vCPUs, summing to 5.5 min.", "r²SCAN single point, 3 runs (spin-polarised): from 17 s (36 atoms, 240 k-points) to 41 s (36 atoms, 60 k-points, light settings) on one H100 GPU, summing to 76 s.", "r²SCAN relaxation, 3 runs (spin-polarised): from 2.5 min (18 atoms, 180 k-points, 4 steps) to 7.5 min (9 atoms, 320 k-points, 8 steps) on 4 vCPUs (Intel Xeon), summing to 14 min.", "r²SCAN relaxation (36 atoms, 80 k-points, spin-polarised, 4 steps): 2.9 min on 16 vCPUs (Intel Xeon 6975P-C).", "r²SCAN single point with band energies, 2 runs (9 atoms, 960 k-points, spin-polarised): 1.7 min (bands at 18 k-points) and 2.1 min (bands at 307 k-points) on 4 vCPUs (AMD EPYC).", "r²SCAN single point with density of states (9 atoms, 243 k-points, 1,944-point k-mesh for the density of states, spin-polarised): 44 s on 4 vCPUs (AMD EPYC 9R45).", "r²SCAN+SOC single point with density of states (9 atoms, 243 k-points, 1,944-point k-mesh for the density of states): 9.7 min on 4 vCPUs (Intel Xeon Platinum 8175M).", "Together these used 4.8 vCPU-hours and 76 s of an H100."]}}